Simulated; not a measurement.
{"formula": "RbK3Na2Cl6", "space_group": "C2/m", "property": "effective masses", "method": {"name": "r²SCAN+rVV10 without spin–orbit coupling or phonons, as the bare bands' conductivity masses, averaged over each edge's carriers at 300 K", "program": "The DFT code and BoltzTraP2 26.3.1", "known_error": "We have no test on bands as narrow as its holes', whose masses depend strongly on the functional, and whose real carriers often hop as small polarons, while in our tests the electrons' masses of 12 semiconductors were 8% off HSE06's."}, "notes": ["A carrier's mass is the harmonic mean over directions.", "The distance to the next band is the least at one k-point, among the states within 0.1 eV of the edge.", "The remaining notes are on the crystal's structure and ground state.", "The gap of a halide in r²SCAN+rVV10 is typically 25 to 35% too narrow, by our tests."], "structure": {"cell": {"a": 18.722, "b": 4.294, "c": 8.668, "beta": 103.28}, "sites": [["Rb", "2a", 0, 0, 0], ["K", "2c", 0, 0, 0.5], ["K", "4i", 0.3364, 0, 0.1697], ["Na", "4i", 0.3283, 0, 0.6573], ["Cl", "4i", 0.1719, 0, 0.1064], ["Cl", "4i", 0.1726, 0, 0.5697], ["Cl", "4i", 0.4891, 0, 0.7332]], "relaxed_in": "r²SCAN+rVV10", "starting_structure": "a calculated one from the Alexandria database"}, "values": {"electron_mass_mₑ": 0.44, "electron_density_of_states_mass_mₑ": 0.44, "effective_density_of_conduction_states_at_300_K_per_cm3": 7.3e+18, "conduction_bottom_at": "Γ", "distance_to_the_next_conduction_band_eV": 1.28, "hole_mass_mₑ": 4.8, "hole_masses_by_direction_mₑ": {"at 4° from the normal to the bc plane": 4.2, "along b": 5.1, "at 4° from c": 5.2}, "hole_density_of_states_mass_mₑ": 6.5, "effective_density_of_valence_states_at_300_K_per_cm3": 4.1e+20, "valence_top_at": "Γ", "distance_to_the_next_valence_band_eV": 0.0}, "ground_state": {"method": "r²SCAN+rVV10", "program": "dft", "energy_above_hull_meV_per_atom": 36, "magnetic_order": "none"}, "run_times": {"this_property": ["r²SCAN+rVV10 single point with band energies, 5 runs (12 atoms, 36 k-points): from 10 s (bands at 50 k-points) to 26 s (bands at 320 k-points) on 16 vCPUs (Intel Xeon), summing to 89 s.", "BoltzTraP2, band interpolation and Boltzmann transport (12 atoms, 13 bands, 440 irreducible k-points): 5 s on 4 vCPUs (AMD EPYC).", "Together these used 24 vCPU-minutes."]}}